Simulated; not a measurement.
{"formula": "Li5Rh3O8", "space_group": "P-1", "property": "magnetocrystalline anisotropy and orbital moments", "method": {"name": "r²SCAN with spin–orbit coupling, by second variation with a local stand-in for r²SCAN's exchange–correlation kernel in the spins' response", "program": "dft", "known_error": "Our tests hardly cover such a crystal, and so don't give its error."}, "notes": ["These values belong to the calculated collinear order, which may well not be the real one, and another order would have others.", "Orbital moments are means over a site's atoms, within atomic spheres, in second variation, and positive where parallel to the atom's spin.", "With 4d and 5d ions we have set three insulators against measurements, whose sizes are uncertain by a factor of two or three. For SrRu₂O₆ and NaOsO₃ r²SCAN gave the measured easy axis, but a smaller size, by up to about five times, or fifteen with canting left out. For (NH₄)₂ReF₆, with rubidium standing in for its ammonium, it gave about twice the size that a powder's susceptibility suggests, and the other sign.", "The finest k-mesh has 960 points, with 89 empty bands and a smearing of 0.05 eV.", "The anisotropy is for 0 K, and includes the dipolar energy. We haven't tested the orbital moments against measurements.", "An element's sites are numbered as they come in the structure.", "The remaining notes are on the crystal's structure and ground state.", "r²SCAN can choose the wrong magnetic order, or give one to a crystal that really has none."], "caution": "Some of these results are doubtful; see the notes after them.", "values": {"anisotropy_constant_MJ_per_m3": 4.31, "anisotropy_energy_meV_per_magnetic_atom": 1.3, "easy_axis": "[−0.64 1 0.16]", "hard_axis": "[1 0.45 −0.12]", "direction_is_clear_of_the_known_error": null, "spin_magnetisation_T": 0.16, "orbital_moments_μB": {"spins along [−0.64 1 0.16]": {"Rh1": 0.004, "Rh2": 0.087, "O1": 0.013, "O2": 0.001, "O3": 0.013, "O4": 0.001}, "spins along [−0.14 −0.06 1]": {"Rh1": 0.066, "Rh2": 0.044, "O1": 0.004, "O2": 0.011, "O3": 0.006, "O4": 0.003}}}, "structure": {"cell": {"a": 5.047, "b": 5.116, "c": 5.984, "alpha": 89.84, "beta": 72.53, "gamma": 80.18}, "sites": [["Li", "1a", 0, 0, 0], ["Li", "2i", 0.4957, 0.2388, 0.8826], ["Li", "2i", 0.4962, 0.76, 0.6326], ["Rh", "1b", 0, 0, 0.5], ["Rh", "2i", 0.0003, 0.5002, 0.2452], ["O", "2i", 0.2307, 0.1342, 0.6802], ["O", "2i", 0.2354, 0.607, 0.9399], ["O", "2i", 0.2341, 0.1325, 0.2016], ["O", "2i", 0.2324, 0.6248, 0.4415]], "relaxed_in": "r²SCAN", "starting_structure": "a guess, made by putting other elements into another crystal's structure, and relaxing or resizing it with learned potentials"}, "ground_state": {"method": "r²SCAN", "program": "dft", "energy_above_hull_meV_per_atom": 0, "magnetic_order": "ferromagnetic"}, "notes_on_the_results": {"notes": ["These values may be far off, even in sign, since it is an insulator whose Rh has 3 of one spin's d orbitals, and 2 of the other's, over 80% full.", "Spin–orbit coupling is added to the collinear state by second variation. In r²SCAN the spin moments within atomic spheres are Rh1 0.35, Rh2 0.36, O1 0.11, O2 0.10, O3 0.10 μB. Without spin–orbit coupling, and on a rough k-mesh, the gap is about 0.1 eV.", "The easiest direction comes out as [−0.64 1 0.16]. Spins along [−0.14 −0.06 1] cost 1.30 meV per magnetic atom more, and along [1 0.45 −0.12], the hardest, 1.40. The barrier between the first two is K = 4.31 MJ/m³.", "In meV per magnetic atom, the energy along [−0.14 −0.06 1] less that along [−0.64 1 0.16] is made of +1.30 from spin–orbit coupling in second variation and +0.00 from the dipolar fields of every atom's moment, an anion's too (without a sample's shape). Half the change in each element's spin–orbit energy is Li +0.00, Rh +1.32, O +0.03. That splits what two elements cause together equally between them, and would add up to the first part if second order were exact.", "The anisotropy field 2|K|/M would be 67.4 T and the hardness 14.48, but no field, magnetic hardness or energy product is given as a value where μ₀M is under 0.2 T.", "The remaining notes are on the crystal's structure and ground state.", "Without a U, the gap in r²SCAN of a compound with moments on an open d shell can be several times too narrow.", "The ground state leaves out spin–orbit coupling, which is strong on Rh, and can change or remove the moments, and with them the order and any gap."]}, "run_times": {"this_property": ["r²SCAN single point with force-theorem magnetic anisotropy, 2 runs (16 atoms, 120 k-points, spin-polarised): 29 s and 3.1 min (960-point k-mesh for the non-self-consistent bands) on 16 vCPUs.", "pymatgen, Ewald sums of magnetic dipoles: 1 s on 4 vCPUs (Intel Xeon).", "Together these used 58 vCPU-minutes."]}}